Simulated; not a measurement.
{"series": "Films of Al3Li (L12) with diffuse faces", "what_changes": "the face and the current's direction", "about": "These values are gathered from the members' own records, and the series may have further members that aren't given here. A pair of members is compared in the methods that have both. The methods disagree on it if two put it in opposite orders, each by more than any stated margin, and it's otherwise too close to tell if one is within that margin. Signs are counted likewise. A percentage is null where the mean size is within the margin. Agreement between methods doesn't show that they're right.", "quantities": [{"quantity": "the resistivity at 10 nm and 295 K, in µΩ cm", "methods_and_checks": ["Plane-wave PAW DFT, on perfect crystals, each at its functional's own 0 K lattice. Each film or square line is a flawless single crystal at 295 K, with the bulk's bands, and with walls that are assumed to scatter every electron diffusely. Grain boundaries, liners, surface states and confinement are left out, so the narrowest widths only show that model's limit. It's solved in the relaxation-time approximation, in which each state takes the transport time of the nearest patch of the Fermi surface in the bulk's full Boltzmann solution for scattering by phonons. A mean is over 192 evenly spread orientations, as for long grains in series. This model passed its lab check on elemental metals' films. With diffuse faces the main method differed from 16 measured rises in resistivity of thin single-crystal films, of 6 elemental metals and nearly all from one laboratory, by 39% on average (12 too low), where our limit for passing is 50%, and gave about half of the one magnet's. It differed from 12 less certain values by a factor of 1.5 on average. An earlier study of this model missed a stricter limit on more films. Lines are unchecked. No compound has a firm check. The indices count a conventional cell whose a, b and c are 4.00, 4.00 and 4.00 Å."], "members": [{"member": "(001), with the current along [100]", "r²SCAN": 8.14, "PBEsol": 8.13, "RPBE": 8.56}, {"member": "(001), with the current at right angles to [100]", "r²SCAN": 8.14, "PBEsol": 8.13, "RPBE": 8.56}, {"member": "(110), with the current along [001]", "r²SCAN": 9.01, "PBEsol": 9.01, "RPBE": 9.49}, {"member": "(110), with the current at right angles to [001]", "r²SCAN": 8.43, "PBEsol": 8.45, "RPBE": 8.95}, {"member": "(111), with the current along [10-1]", "r²SCAN": 7.91, "PBEsol": 7.9, "RPBE": 8.37}, {"member": "(111), with the current at right angles to [10-1]", "r²SCAN": 7.91, "PBEsol": 7.9, "RPBE": 8.37}], "agreement": {"margin": 0.08, "all methods": {"on_each_member's_sign": {"agree": 6, "disagree": 0}, "on_each_pair's_order": {"agree": 13, "disagree": 0, "too_close_to_tell": 2}}, "PBEsol against r²SCAN": {"on_each_member's_sign": {"agree": 6, "disagree": 0}, "on_each_pair's_order": {"agree": 13, "disagree": 0, "too_close_to_tell": 2}, "mean_difference": -0.00333, "mean_absolute_difference_as_percent_of_the_mean_size": 0.1, "mean_absolute_difference_in_changes_between_members_as_percent_of_their_mean_size": 2.5}, "RPBE against r²SCAN": {"on_each_member's_sign": {"agree": 6, "disagree": 0}, "on_each_pair's_order": {"agree": 13, "disagree": 0, "too_close_to_tell": 2}, "mean_difference": 0.46, "mean_absolute_difference_as_percent_of_the_mean_size": 5.6, "mean_absolute_difference_in_changes_between_members_as_percent_of_their_mean_size": 9.6}}}]}